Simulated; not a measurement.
{"formula": "EuPdPtAl2", "space_group": "P4/nmm", "property": "Mössbauer parameters", "of": {"nucleus": "151Eu"}, "method": {"name": "r²SCAN", "program": "dft", "known_error": "In our tests its isomer shifts missed 26 measured ones by 1.3 mm/s on average, of a range of 14."}, "notes": ["The parameters are for atoms at rest. Velocities are for the γ ray of 21.54 keV. The coupling is eQVzz, for the ground level's tabulated quadrupole moment Q of +903 mb (Stone, IAEA, INDC(NDS)-0833, 2021).", "The isomer shift is against EuF₃, from the density at the nucleus by a straight line that is fitted to the measured shifts of 26 sites. It spreads the shifts of Eu(II) about half as widely again as they are measured. For Eu(III) it has held only in oxides and a fluoride. Beside Cl and Br, r²SCAN left that ion partly divalent, and its shift 4 mm/s too low. We haven't compared this nucleus's calculated couplings with measured ones.", "Spin–orbit coupling is left out, which can move the gradients at and beside Eu and Pt. In our tests it moved some heavy elements' by next to nothing, and Bi's in Bi₂Se₃ by over half.", "The gradients are those of the magnetic state, whose order, uneven filling of the orbitals or slight distortion can give a site a gradient or an asymmetry that the structure's symmetry forbids.", "In a metal, Eu that is really trivalent or of intermediate valence can come out too nearly divalent, with a shift that is several mm/s too low.", "The remaining notes are on the crystal's structure and ground state.", "r²SCAN puts Eu's filled 4f levels too high, which narrows the gap of a compound of divalent Eu or closes it, and its volume can be 5% too small.", "r²SCAN can choose the wrong magnetic order in a metal."], "caution": "The crystal's structure or ground state is in some doubt; see the notes after the results.", "structure": {"origin_choice": 2, "cell": {"a": 4.342, "c": 10.193}, "sites": [["Eu", "2c", 0.25, 0.25, 0.2483], ["Pd", "2a", 0.75, 0.25, 0], ["Pt", "2c", 0.25, 0.25, 0.6314], ["Al", "2b", 0.75, 0.25, 0.5], ["Al", "2c", 0.25, 0.25, 0.8772]], "relaxed_in": "r²SCAN", "starting_structure": "a guess, made by putting other elements into another crystal's structure, and relaxing or resizing it with learned potentials"}, "values": {"sites": {"Eu": {"isomer_shift_mm_per_s": -7.5, "quadrupole_coupling_mm_per_s": 6.85, "Vzz_1e21_V_per_m2": 5.45, "asymmetry": 0.06, "Vzz_axis": "along c"}}}, "ground_state": {"method": "r²SCAN", "program": "dft", "energy_above_hull_meV_per_atom": 0, "magnetic_order": "antiferromagnetic"}, "notes_on_the_results": {"notes": ["No hyperfine field is given, since in our tests at Eu and Gd its contact part was 3 to 8 times the whole measured field.", "The remaining notes are on the crystal's structure and ground state.", "In its magnetic order, a distortion strains the crystal by up to 0.8%, which is averaged out in the structure that is given."]}, "run_times": {"this_property": ["r²SCAN single point with electric field gradients, 2 runs (20 atoms, spin-polarised): 74 s (540 k-points) and 1.8 min (240 k-points) on 16 vCPUs."]}}